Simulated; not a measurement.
{"material": "amorphous SiO₂/largely crystalline HfO₂ with an oxide layer of Ti, at 10.9×10¹⁴ cations/cm²", "family": "thinner and thicker dipole layers between amorphous silica and largely crystalline hafnia", "design": {"dopant": "Ti", "codopant": null, "share": 50, "cations": 12}, "added_cations_1e14_per_cm2": {"Ti": 10.88}, "method": "Learned potentials made this structure. NEP89 quenched the two films, and PET-MAD relaxed them, and then, with every mass set to 25 u, melted the middle of the stack at 5000 K, held it at 3200 K for 4.5 ps, cooled it to 1400 K in 9 ps and then to 100 K, and relaxed it. r²SCAN at 500 eV (PAW, Γ point, dipole correction) then relaxed it for up to 12 steps, towards 0.12 eV/Å. Atoms tagged 0 stayed where the potentials put them, and those tagged 2 moved as one body. The undoped stacks' and crystalline oxides' values were calculated beforehand in the DFT code, with the same PAW files. A threshold shift is the vacuum step of a blank, which is the same stack with a layer of HfO₂, less this stack's. The blank's layer has as many cations as this one. What HSE06 adds to the blank is taken from a blank with eight. No cell was tested for whether bonds still join the silica to the hafnia.", "check_against_measurements": "At this dose the method failed its check. With La, Al and Y, mean shifts from the blank were 0.37 V off, where predicting no shift gives 0.29, though the three came out in the measured order. From the stack with no layer, which wasn't the check's zero, they were 0.20 V off. The measured values were interpolated or scaled from other doses, and the other elements and quantities are unchecked at this one. Measured with Ti alone, in other stacks: about +0.25 V for 1 nm of its oxide (Maeng et al., Applied Physics Letters 96, 082905, 2010).", "limits": "There is no silicon channel, gate metal or fixed charge, and the layer was put at the interface by hand. The potentials have no explicit long-range electrostatics. PET-MAD's energies favour large dipoles more than r²SCAN's do, so it probably exaggerates differences between layers. The slab's free faces can set its gap. The melt's height is fixed by an assumed volume for each oxide, which the added thickness mostly repeats.", "note": "This is one small glass. Its step scatters from glass to glass by 0.6 to 1.2 V, depending on the layer, so only the mean of many is a prediction. A state's shares are as the DFT code divides it among the atoms, and another division would give other shares.", "zero_of_the_shifts": "The blank only adds HfO₂ to HfO₂, which should shift nothing, yet its vacuum step lies 0.41 ± 0.05 V from that of the stack with no layer, for an unknown cause. So the zero of these shifts is unsure by about that much, and those from the blank were mostly more negative than the measured ones. This layer's mean shift is negative from the blank and positive from the stack with no layer, so the calculation doesn't show which way it moves a threshold.", "threshold_shift_of_all_cells_V": {"mean": -0.198, "standard_error": 0.073, "cells": 126, "mean_from_the_stack_with_no_layer": 0.211}, "r2SCAN": {"vacuum_step_hafnia_less_silica_eV": -1.37, "slab_gap_eV": 2.922, "highest_filled_state_shares": {"O": 0.95, "Si": 0.01, "Hf": 0.02, "Ti": 0.02}, "lowest_empty_state_shares": {"O": 0.22, "Si": 0.0, "Hf": 0.01, "Ti": 0.76}, "threshold_shift_V": -0.613, "largest_force_left_eV_per_angstrom": 0.075, "dopants": {"Ti": {"effective_coordination_number": 4.39, "oxygen_bond_angstrom": 1.875, "share_of_its_oxygens_on_Si": 0.15, "share_of_its_oxygens_on_Hf": 0.59}}, "Si_O_Si_bridges": 44, "oxygens_on_one_Si": 8, "O_O_bonds": 0}, "structure_from_the_learned_potentials": {"cell_angstrom": [10.5, 10.5, 30.0], "elements": "O Si O O O O O O O O O O O Si Si Si O O Si Si O O O O Si Si O Si Si O Si O Si O O O O Si O Si Si O O O Si O O O O O Si O O O O O O O Si O Si O Si O O Si Si Si Si O O O Hf O O Hf Hf O O O O O O O O O O O O Hf O O O Hf O Hf O O O O O O Hf O Hf O O Hf Hf Hf O O Hf O O O Hf Hf O O O O Hf O Hf Hf O Hf O Hf O Hf O O Hf Hf O O O Hf O O O Hf O Ti O O Ti O Ti Ti O O O Ti O O Ti O O Ti O O O O O O Ti O Ti Ti O O O O O Ti O Ti", "tags": "011001110001000011001101111100011001001110000010100101100001111000110011111211222221112122211112112122211122112122221122112121221122211222111212111111111111111111111111111111111111", "positions_angstrom": [[9.02, 7.674, 6.077], [8.178, 9.06, 12.334], [1.974, 4.438, 9.173], [6.569, 7.898, 8.687], [5.704, 0.952, 7.729], [4.246, 8.226, 10.602], [8.928, 1.139, 18.974], [2.631, 1.879, 9.264], [7.184, 9.766, 6.139], [5.627, 4.313, 5.511], [6.888, 3.154, 7.396], [1.126, 2.984, 11.161], [9.786, 10.264, 6.037], [10.114, 6.482, 6.415], [3.222, 9.884, 6.357], [6.782, 3.162, 5.768], [10.119, 4.58, 12.505], [0.97, 6.329, 10.839], [4.653, 4.762, 6.777], [9.652, 3.538, 6.052], [5.914, 6.223, 10.492], [8.198, 8.416, 10.814], [3.261, 10.345, 7.909], [5.731, 2.976, 9.729], [4.571, 6.746, 11.178], [2.072, 6.005, 9.666], [2.15, 9.945, 10.294], [0.816, 5.739, 12.407], [9.175, 4.836, 8.674], [6.327, 1.685, 5.277], [5.993, 0.391, 6.205], [6.817, 10.344, 9.931], [3.395, 9.448, 11.237], [0.166, 2.249, 5.91], [3.303, 5.57, 6.352], [1.179, 7.948, 17.484], [5.41, 5.811, 7.743], [2.508, 6.942, 6.769], [4.466, 0.148, 11.232], [5.248, 3.107, 11.293], [7.603, 8.985, 9.382], [2.224, 7.022, 8.362], [3.272, 8.268, 6.277], [9.987, 6.098, 8.007], [8.67, 9.215, 6.568], [1.891, 0.118, 5.736], [7.851, 8.156, 13.637], [4.352, 3.371, 7.613], [6.116, 1.854, 11.86], [10.084, 5.055, 5.605], [0.534, 0.724, 6.439], [9.221, 2.15, 11.82], [1.067, 7.062, 6.058], [3.6, 3.133, 11.191], [5.552, 4.326, 12.266], [8.748, 9.251, 8.189], [8.274, 3.358, 5.196], [9.363, 3.619, 7.635], [5.638, 2.512, 8.202], [3.435, 5.857, 10.51], [6.072, 0.339, 11.313], [6.74, 9.253, 16.756], [10.04, 3.431, 11.367], [4.597, 10.316, 5.637], [0.81, 0.624, 8.069], [6.348, 6.304, 8.943], [2.368, 3.178, 10.126], [3.872, 7.988, 13.781], [2.168, 0.381, 8.959], [7.698, 5.417, 8.938], [3.79, 0.936, 20.796], [9.618, 4.19, 10.045], [9.041, 6.664, 14.511], [7.539, 5.576, 13.629], [7.288, 3.519, 21.129], [2.044, 0.734, 24.372], [2.06, 10.477, 20.742], [2.153, 9.013, 19.352], [3.793, 7.132, 24.803], [3.793, 9.94, 24.744], [7.292, 9.941, 24.752], [7.295, 1.883, 24.802], [3.794, 4.69, 24.749], [0.2, 0.904, 20.891], [5.863, 3.542, 14.94], [0.45, 2.664, 17.292], [9.034, 4.737, 22.796], [1.199, 5.089, 16.657], [9.042, 7.458, 22.988], [9.043, 0.736, 24.374], [5.542, 9.985, 22.79], [0.181, 10.25, 16.745], [8.379, 10.321, 15.175], [5.652, 4.809, 20.666], [0.362, 6.065, 20.974], [2.044, 5.984, 24.376], [1.063, 1.45, 13.176], [3.45, 10.084, 17.01], [9.032, 9.985, 22.79], [5.145, 9.207, 19.048], [7.291, 4.692, 24.757], [5.542, 4.736, 22.795], [5.545, 0.735, 24.375], [3.623, 4.967, 17.279], [7.31, 2.412, 19.358], [9.256, 6.465, 19.18], [3.793, 1.88, 24.802], [0.294, 3.321, 23.276], [2.436, 6.645, 16.652], [2.019, 4.803, 20.669], [2.041, 4.732, 22.793], [9.032, 8.95, 18.91], [3.795, 8.57, 23.273], [2.044, 2.206, 22.984], [5.544, 7.457, 22.99], [2.041, 9.981, 22.789], [0.467, 7.551, 19.522], [9.118, 4.99, 20.667], [0.291, 9.94, 24.741], [0.294, 7.132, 24.802], [9.348, 2.222, 14.634], [0.181, 8.832, 21.075], [0.294, 8.569, 23.272], [2.286, 6.478, 19.485], [7.294, 3.326, 23.279], [8.965, 10.244, 20.573], [7.295, 7.134, 24.804], [3.794, 3.321, 23.276], [0.318, 3.554, 21.079], [0.166, 2.305, 19.3], [0.295, 1.881, 24.801], [9.042, 5.987, 24.379], [5.546, 2.208, 22.99], [9.01, 3.638, 19.164], [10.257, 3.583, 15.69], [5.544, 5.986, 24.38], [9.044, 2.209, 22.988], [0.292, 4.691, 24.747], [4.126, 7.35, 17.634], [5.424, 10.356, 20.701], [3.833, 3.96, 21.139], [2.043, 7.455, 22.986], [6.051, 4.076, 18.824], [7.293, 8.575, 23.276], [5.872, 1.111, 18.523], [6.664, 9.665, 14.951], [5.096, 8.782, 14.429], [1.599, 3.369, 14.907], [9.825, 1.129, 13.274], [3.564, 2.434, 16.613], [2.292, 3.614, 17.222], [5.939, 5.1, 13.931], [2.131, 4.901, 12.819], [3.834, 8.828, 21.183], [2.905, 7.29, 14.851], [2.157, 2.997, 13.251], [4.797, 6.495, 20.141], [7.332, 8.82, 20.97], [5.359, 5.865, 17.396], [6.724, 6.871, 18.187], [5.641, 6.01, 15.688], [4.709, 2.22, 15.226], [3.734, 2.243, 13.715], [0.206, 6.825, 13.428], [1.619, 0.832, 18.835], [5.65, 0.648, 15.586], [7.38, 6.096, 20.796], [7.189, 0.915, 20.808], [1.753, 9.916, 17.63], [4.621, 6.783, 12.83], [3.811, 7.8, 19.515], [7.702, 7.476, 19.513], [9.49, 9.94, 12.564], [1.938, 3.575, 19.076], [6.817, 10.019, 12.503], [9.11, 5.126, 15.7], [3.005, 8.92, 12.724], [5.265, 10.283, 17.446], [9.211, 7.915, 16.081], [9.015, 9.51, 16.733]]}, "structure_after_r2SCAN": {"cell_angstrom": [10.5, 10.5, 30.0], "elements": "O Si O O O O O O O O O O O Si Si Si O O Si Si O O O O Si Si O Si Si O Si O Si O O O O Si O Si Si O O O Si O O O O O Si O O O O O O O Si O Si O Si O O Si Si Si Si O O O Hf O O Hf Hf O O O O O O O O O O O O Hf O O O Hf O Hf O O O O O O Hf O Hf O O Hf Hf Hf O O Hf O O O Hf Hf O O O O Hf O Hf Hf O Hf O Hf O Hf O O Hf Hf O O O Hf O O O Hf O Ti O O Ti O Ti Ti O O O Ti O O Ti O O Ti O O O O O O Ti O Ti Ti O O O O O Ti O Ti", "tags": "011001110001000011001101111100011001001110000010100101100001111000110011111211222221112122211112112122211122112122221122112121221122211222111212111111111111111111111111111111111111", "positions_angstrom": [[9.02, 7.674, 6.077], [8.334, 9.138, 12.223], [1.991, 4.44, 9.144], [6.569, 7.898, 8.687], [5.704, 0.952, 7.729], [4.227, 8.24, 10.528], [9.218, 1.373, 18.667], [2.664, 1.878, 9.219], [7.184, 9.766, 6.139], [5.627, 4.313, 5.511], [6.888, 3.154, 7.396], [1.14, 2.942, 11.103], [9.786, 10.264, 6.037], [10.114, 6.482, 6.415], [3.222, 9.884, 6.357], [6.782, 3.162, 5.768], [10.248, 4.532, 12.532], [0.99, 6.324, 10.809], [4.653, 4.762, 6.777], [9.652, 3.538, 6.052], [5.936, 6.249, 10.485], [8.246, 8.415, 10.757], [3.261, 10.345, 7.909], [5.746, 2.989, 9.716], [4.584, 6.78, 11.129], [2.096, 6.0, 9.646], [2.175, 9.988, 10.314], [0.907, 5.723, 12.363], [9.175, 4.836, 8.674], [6.327, 1.685, 5.277], [5.993, 0.391, 6.205], [6.873, 10.372, 9.883], [3.458, 9.493, 11.195], [0.166, 2.249, 5.91], [3.303, 5.57, 6.352], [1.365, 8.208, 17.187], [5.41, 5.811, 7.743], [2.508, 6.942, 6.769], [4.562, 0.16, 11.17], [5.257, 3.13, 11.268], [7.611, 8.986, 9.353], [2.224, 7.022, 8.362], [3.272, 8.268, 6.277], [9.987, 6.098, 8.007], [8.67, 9.215, 6.568], [1.891, 0.118, 5.736], [7.967, 8.259, 13.545], [4.352, 3.371, 7.613], [6.154, 1.9, 11.84], [10.084, 5.055, 5.605], [0.534, 0.724, 6.439], [9.244, 2.146, 11.859], [1.067, 7.062, 6.058], [3.607, 3.135, 11.152], [5.556, 4.386, 12.18], [8.748, 9.251, 8.189], [8.274, 3.358, 5.196], [9.363, 3.619, 7.635], [5.638, 2.512, 8.202], [3.466, 5.858, 10.478], [6.158, 0.396, 11.262], [7.052, 9.443, 16.528], [10.066, 3.406, 11.369], [4.597, 10.316, 5.637], [0.81, 0.624, 8.069], [6.348, 6.304, 8.943], [2.378, 3.17, 10.078], [4.042, 8.093, 13.72], [2.168, 0.381, 8.959], [7.698, 5.417, 8.938], [4.1, 1.182, 20.411], [9.615, 4.201, 10.066], [9.131, 6.741, 14.417], [7.74, 5.635, 13.357], [7.577, 3.776, 20.793], [2.359, 0.999, 24.031], [2.394, 10.69, 20.401], [2.474, 9.199, 19.028], [4.108, 7.398, 24.463], [4.108, 10.205, 24.404], [7.607, 10.207, 24.411], [7.61, 2.148, 24.462], [4.109, 4.956, 24.409], [0.516, 1.146, 20.592], [6.032, 3.694, 14.799], [0.674, 2.821, 17.03], [9.349, 5.002, 22.455], [1.396, 5.253, 16.433], [9.358, 7.724, 22.648], [9.358, 1.002, 24.034], [5.857, 10.25, 22.45], [0.465, 10.477, 16.348], [8.646, 10.5, 14.855], [5.93, 5.07, 20.35], [0.689, 6.309, 20.616], [2.359, 6.25, 24.036], [1.112, 1.52, 13.229], [3.745, 10.213, 16.72], [9.348, 10.251, 22.45], [5.474, 9.384, 18.753], [7.607, 4.958, 24.417], [5.858, 5.002, 22.454], [5.86, 1.0, 24.035], [3.9, 5.075, 16.924], [7.613, 2.652, 19.048], [9.513, 6.712, 18.871], [4.108, 2.146, 24.461], [0.61, 3.586, 22.936], [2.631, 6.768, 16.585], [2.35, 5.034, 20.298], [2.356, 4.998, 22.453], [9.334, 9.202, 18.584], [4.111, 8.836, 22.933], [2.36, 2.471, 22.644], [5.859, 7.723, 22.65], [2.356, 10.246, 22.448], [0.722, 7.797, 19.193], [9.422, 5.245, 20.341], [0.606, 10.206, 24.401], [0.61, 7.398, 24.461], [9.417, 2.419, 14.585], [0.487, 9.084, 20.738], [0.609, 8.835, 22.932], [2.514, 6.652, 18.968], [7.609, 3.591, 22.938], [9.278, 10.501, 20.258], [7.61, 7.4, 24.464], [4.11, 3.587, 22.935], [0.635, 3.824, 20.759], [0.463, 2.534, 19.029], [0.61, 2.147, 24.46], [9.357, 6.252, 24.039], [5.861, 2.474, 22.65], [9.308, 3.874, 18.869], [10.452, 3.779, 15.494], [5.86, 6.251, 24.039], [9.359, 2.475, 22.647], [0.608, 4.956, 24.407], [4.45, 7.469, 17.388], [5.734, 10.608, 20.366], [4.14, 4.15, 20.806], [2.359, 7.72, 22.646], [6.315, 4.337, 18.491], [7.608, 8.84, 22.936], [6.178, 1.301, 18.237], [6.912, 9.733, 14.715], [5.288, 8.9, 14.309], [1.894, 3.454, 14.851], [9.86, 1.152, 13.352], [3.852, 2.492, 16.422], [2.55, 3.717, 16.872], [6.132, 5.224, 13.755], [2.239, 4.906, 12.731], [4.124, 9.121, 20.852], [3.098, 7.397, 14.79], [2.274, 2.994, 13.15], [4.867, 6.693, 20.04], [7.647, 9.072, 20.65], [5.633, 5.958, 17.108], [6.916, 7.023, 17.987], [6.001, 6.234, 15.423], [4.935, 2.308, 14.996], [3.868, 2.226, 13.551], [0.321, 6.819, 13.388], [1.871, 0.996, 18.501], [5.928, 0.776, 15.319], [7.655, 6.351, 20.493], [7.498, 1.175, 20.506], [2.02, 10.108, 17.28], [4.726, 6.868, 12.765], [4.101, 8.034, 19.184], [7.962, 7.716, 19.209], [9.655, 9.993, 12.412], [2.22, 3.758, 18.758], [6.987, 10.122, 12.429], [9.208, 5.26, 15.649], [3.128, 9.012, 12.705], [5.554, 10.48, 17.161], [9.42, 8.099, 15.884], [9.316, 9.722, 16.469]]}, "run_times": ["melt and quench of 2 cells with the learned potential PET-MAD, 64 runs (180 atoms): 2,387 to 5,662 s each on 4 vCPUs (AMD EPYC, Intel Xeon).", "r²SCAN relaxation, 128 runs (180 atoms): 97 to 650 s each on 16 vCPUs (AMD EPYC, Intel Xeon).", "HSE06 single point, 4 runs (180 atoms): 464 to 600 s each on 16 vCPUs (AMD EPYC)."]}